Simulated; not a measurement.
{"formula": "Co2Ta9S6", "space_group": "P-62m", "property": "Bader charges", "method": {"name": "r²SCAN, with Bader's analysis of the density", "program": "our DFT code", "known_error": "In our tests on over 100 crystals, our DFT code's and VASP's mean charges of an element differed by 0.01 e in the median, and by about 0.3 e at most, in perchlorates, where our DFT code's match a calculation with all the electrons."}, "notes": ["Sites are numbered by element in the order of the structure's list, and are given only where an element's atoms differ by 0.05 e or more.", "A Bader charge is not an oxidation state: in a salt it's usually smaller, and in an alloy it also counts how the atoms share the space.", "Our own script averages the atoms' charges, and gives any maximum of the density on a bond between two like atoms of a non-metal or metalloid to those atoms.", "Electrons between the atoms, as in an electride, count as an atom's unless the density has a maximum there.", "The values leave out spin–orbit coupling.", "The remaining notes are on the crystal's structure and ground state.", "r²SCAN can give a metal moments that are too large, or that the real one lacks, and can choose the wrong order."], "values": {"mean_charges_e": {"Co": -1.42, "Ta": 1.1, "S": -1.17}, "charges_of_unlike_sites_e": {"Ta1": 0.94, "Ta2": 1.22, "Ta3": 1.13, "S1": -1.17, "S2": -1.13, "S3": -1.19}, "mean_basin_volumes_Å3": {"Co": 15.0, "Ta": 14.7, "S": 22.0}}, "structure": {"cell": {"a": 10.294, "c": 6.602}, "sites": [["Co", "4h", "1/3", "2/3", 0.2244], ["Ta", "6i", 0.4566, 0, 0.2513], ["Ta", "6j", 0.1927, 0.7387, 0], ["Ta", "6k", 0.2102, 0.7398, 0.5], ["S", "3f", 0.2737, 0, 0], ["S", "3g", 0.2741, 0, 0.5], ["S", "6i", 0.703, 0, 0.2602]], "relaxed_in": "r²SCAN", "starting_structure": "a measured one from the Crystallography Open Database"}, "ground_state": {"method": "r²SCAN", "program": "our DFT code", "energy_above_hull_meV_per_atom": 0, "magnetic_order": "antiferromagnetic"}, "notes_on_the_results": {"notes": ["The basins leave out 3% of the cell, where the density is under 0.001 electrons per bohr³."]}, "run_times": {"this_property": ["Our DFT code, r²SCAN single point with Bader charges (34 atoms, 200 k-points, spin-polarised): 7.6 min on 16 vCPUs (AMD EPYC)."]}}